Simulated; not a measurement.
{"formula": "GdHSe", "space_group": "P-6m2", "property": "Mössbauer parameters", "of": {"nucleus": "155Gd"}, "method": {"name": "r²SCAN", "program": "dft", "known_error": "In our tests its isomer shifts missed 17 measured ones by 0.02 mm/s on average, of a range of 0.7."}, "notes": ["The parameters are for atoms at rest. Velocities are for the γ ray of 86.5 keV. The coupling is eQVzz, for the ground level's tabulated quadrupole moment Q of +1270 mb (Stone, IAEA, INDC(NDS)-0833, 2021).", "The isomer shift is against a source in SmPd₃, from the density at the nucleus by a straight line that is fitted to the measured shifts of 17 sites. Thirteen of those sites are in closely related silicides, and none is in an oxide. In our tests on three metals, Vzz was 0.4 to 1.6 times the measured one.", "Spin–orbit coupling is left out, which can move the gradients at and beside Gd. In our tests it moved some heavy elements' by next to nothing, and Bi's in Bi₂Se₃ by over half.", "The gradients are those of the magnetic state, whose order, uneven filling of the orbitals or slight distortion can give a site a gradient or an asymmetry that the structure's symmetry forbids.", "The remaining notes are on the crystal's structure and ground state.", "The gap in r²SCAN is typically 20 to 30% too narrow, by our tests.", "r²SCAN can choose the wrong magnetic order, or give one to a crystal that really has none."], "caution": "The crystal's structure or ground state is in some doubt; see the notes after the results.", "structure": {"cell": {"a": 3.882, "c": 3.954}, "sites": [["Gd", "1a", 0, 0, 0], ["H", "1c", "1/3", "2/3", 0], ["Se", "1f", "2/3", "1/3", 0.5]], "relaxed_in": "r²SCAN", "starting_structure": "a calculated one from the Materials Project"}, "values": {"sites": {"Gd": {"isomer_shift_mm_per_s": 0.6, "quadrupole_coupling_mm_per_s": 2.94, "Vzz_1e21_V_per_m2": 6.67, "asymmetry": 0.02, "Vzz_axis": "along c"}}}, "ground_state": {"method": "r²SCAN", "program": "dft", "energy_above_hull_meV_per_atom": 0, "magnetic_order": "antiferromagnetic"}, "notes_on_the_results": {"notes": ["No hyperfine field is given, since in our tests at Eu and Gd its contact part was 3 to 8 times the whole measured field.", "The remaining notes are on the crystal's structure and ground state.", "Learned potentials relaxed some other structures of this formula and put them higher, and DFT didn't calculate them, so one may still be lower."]}, "run_times": {"this_property": ["r²SCAN single point with electric field gradients (6 atoms, 500 k-points, spin-polarised): 27 s on 4 vCPUs (AMD EPYC)."]}}